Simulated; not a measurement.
{"formula": "Rb5CeO4", "space_group": "Cmmm", "property": "orbital make-up of the electronic states", "method": {"name": "r²SCAN+rVV10, with Löwdin's projections of the states", "program": "our DFT code", "known_error": "In our tests on 61 crystals, our DFT code and VASP agreed within 0.05 eV on a centre and 1 point on a share nine times in ten, but another choice of orbitals often changes a share by 10 to 60% of itself, and typically moves a centre by 0.1 eV, or by 0.3 for an early metal's d and 0.7 for a metal's p."}, "notes": ["Our DFT code projects the states on free atoms' orbitals, made orthogonal by Löwdin's method, and our own script averages over energy, so counts and shares are approximate.", "A shell's centre is the mean energy of the middle 80% of its filled states, over all its element's atoms, and its marks are the means around their 10% and 90% points. Its count includes its share of the bonds, so a formally empty shell has one too.", "What a shell has below the lowest energy that is counted, as in the 2s bands of N, O and F, is left out, so its count can be short.", "Energies are from the Fermi level, and states are counted down to −12 eV, or −17 for Rb 4p. A shell may have gaps between its marks, so its centre is a mean and needn't be a level. Weight in a distant band can pull a mark far out, and the centre too.", "Densities of states are of both spins, and are converged to about 5%, except beside narrow peaks and in dips. Those at the Fermi level are averaged over about 0.1 eV, so beside a steep edge they take in its tail.", "The empty d shell of Rb isn't projected on, though those of Ca, Sr and Ba are. So the other atoms' figures take in part of that weight, and can read up to about a fifth higher than they would beside one of those three.", "The d shell of Ce is wide enough to take in part of the neighbours' states, so its weight in the filled states and at the Fermi level can be too high.", "These states are calculated without spin–orbit coupling, which would split Ce 4f and Rb 4p.", "The remaining notes are on the crystal's structure and ground state.", "r²SCAN leaves the 4f electron of trivalent Ce at the Fermi level, which can make an insulator a metal. A partly filled 4f shell has several states in r²SCAN, and a calculation can end in one that is up to 0.1 eV per atom above the lowest."], "caution": "Some of these results are doubtful; see the notes after them.", "structure": {"cell": {"a": 3.726, "b": 20.364, "c": 7.685}, "sites": [["Rb", "2a", 0, 0, 0], ["Rb", "8n", 0, 0.3617, 0.2715], ["Ce", "2d", 0, 0, 0.5], ["O", "4j", 0, 0.1054, 0.5], ["O", "4l", 0, 0.5, 0.2982]], "relaxed_in": "r²SCAN+rVV10", "starting_structure": "a calculated one from the Alexandria database"}, "values": {"filled_shells": {"Rb 4p": {"electrons_per_atom": 5.9, "centre_eV": -12.46, "lower_mark_eV": -13.0, "upper_mark_eV": -12.1}, "Ce 5d": {"electrons_per_atom": 1.5, "centre_eV": -3.36, "lower_mark_eV": -3.7, "upper_mark_eV": -2.8}, "Ce 4f": {"electrons_per_atom": 0.9, "centre_eV": -2.34, "lower_mark_eV": -2.8, "upper_mark_eV": -1.9}, "O 2p": {"electrons_per_atom": 5.0, "centre_eV": -2.71, "lower_mark_eV": -3.6, "upper_mark_eV": -2.0}}, "states_at_the_fermi_level_per_eV_per_atom": 0.092, "mean_states_per_eV_per_atom_in_ranges_from_the_fermi_level": {"−1.5 to 0 eV": 0.067, "−0.3 to 0 eV": 0.11, "0 to 0.3 eV": 0.092, "0 to 1.5 eV": 1.0}, "shares_at_the_fermi_level_percent": {"O 2p": 4, "Ce 4f": 2, "the rest": 94}, "states_at_the_fermi_level_per_eV_per_atom_of_its_element": {"Ce 5d": 0.004, "Ce 4f": 0.015, "O 2p": 0.01}}, "ground_state": {"method": "r²SCAN+rVV10", "program": "our DFT code", "energy_above_hull_meV_per_atom": 40, "magnetic_order": "none"}, "notes_on_the_results": {"notes": ["Within 1.5 eV of the Fermi level the density of states, per eV and atom and averaged over about 0.1 eV, is highest (2.23) at +1.45 eV. Unaveraged, it is under 0.002, as in a gap or a very light band, from about −1.81 to −0.91 eV.", "The rest of the states lies in shells that aren't named, such as most elements' outer s, or in no orbital, as between the atoms. At the Fermi level it is so large that the named shells are a poor description. Most metals' empty p shells aren't projected on, so their neighbours' counts and shares take in part of that weight.", "The remaining notes are on the crystal's structure and ground state.", "The crystal's relaxation began in space group C2/m with 10 atoms in the primitive cell, and ended within 0.03 Å of the higher symmetry of space group Cmmm."]}, "run_times": {"this_property": ["Our DFT code, r²SCAN+rVV10 single point with density of states (10 atoms, 500 k-points, 2,916-point k-mesh for the density of states): 2.3 min on 16 vCPUs (Intel Xeon)."]}}